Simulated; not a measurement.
{"formula": "Sr2(VO)3(SeO3)5", "space_group": "Pnma", "property": "a calculation that gave no result", "of": "relaxed structure and ground state", "method": {"name": "PBEsol", "program": "VASP 6.6.1", "in_general": "The crystal is relaxed with density functional theory in VASP, a plane-wave PAW code, using PBEsol, a GGA functional, with spin. DFT starts from a learned potential's guess (PET-MAD or PET-OMat) where that lies near the starting structure, and from the starting structure too where the guess goes far. A few collinear magnetic orders are tried wherever a moment survives, and the relaxation keeps the starting symmetry unless such an order lowers it. All this is at 0 K, for perfectly ordered crystals, without zero-point energy, spin–orbit coupling, a Hubbard U or long-range dispersion forces. VASP gives the energies, forces and stresses, and our own optimiser moves the atoms and the cell, with the stress corrected for the finite cutoff."}, "notes": ["Its times may leave out other runs that it had begun."], "structure": {"relaxed_in": null, "starting_structure": "a measured one from the Crystallography Open Database", "before_relaxation": {"space_group": "Pnma", "cell": {"a": 16.921, "b": 10.644, "c": 9.059}, "sites": [["Sr", "4c", 0.191, 0.25, 0.1143], ["Sr", "4c", 0.2824, 0.25, 0.6449], ["V", "4c", 0.4794, 0.25, 0.5207], ["V", "8d", 0.1593, 0.5076, 0.4694], ["Se", "4c", 0.0628, 0.25, 0.6036], ["Se", "8d", 0.0471, 0.0187, 0.1825], ["Se", "8d", 0.1854, 0.5195, 0.8214], ["O", "4c", 0.044, 0.25, 0.7813], ["O", "4c", 0.4323, 0.25, 0.368], ["O", "8d", 0.0604, 0.1154, 0.0331], ["O", "8d", 0.0889, 0.6065, 0.4646], ["O", "8d", 0.0898, 0.6157, 0.1191], ["O", "8d", 0.1215, 0.0827, 0.2831], ["O", "8d", 0.1302, 0.1305, 0.6005], ["O", "8d", 0.2172, 0.5653, 0.6505], ["O", "8d", 0.2394, 0.6199, 0.9219], ["O", "8d", 0.2482, 0.1059, 0.8604]]}}, "notes_on_the_results": {"notes": ["It was stopped before it finished."]}, "run_times": {"this_calculation": ["The learned potential PET-OMat, first guess at the structure, which DFT may not use (112 atoms): 34 s on 4 vCPUs (AMD EPYC).", "VASP, PBEsol single point, 11 runs (112 atoms): from 26 min (8 k-points, light settings) to 3.6 h (32 k-points, spin-polarised) on 32 vCPUs, summing to 15 h.", "The learned potential PET-OMat, finite-difference Hessian to precondition DFT's relaxation (112 atoms): 38 s on 4 vCPUs (AMD EPYC).", "VASP, PBEsol relaxation (112 atoms, 8 k-points, spin-polarised, 8 steps): 9.2 h on 32 vCPUs (AMD EPYC).", "VASP, PBEsol single point with band energies, unfinished (112 atoms, 18 k-points, spin-polarised): 10 h on 32 vCPUs (Intel Xeon).", "Together these used 1105 vCPU-hours."]}}